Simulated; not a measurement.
{"formula": "Li4Ti3V5O16", "space_group": "P1", "property": "magnetic ground state among collinear orders", "method": {"name": "r²SCAN+U (U = 1.4 eV on Ti and 1 eV on V)", "program": "dft", "known_error": "On oxides and halides with a U in our tests, it told rightly whether a magnet has a net moment or is an antiferromagnet in 158 of 184, missed measured ordered moments by 0.3 μB on average, and gave an order to 10 of 11 that really have none. Its competing phases and elements may have used any of our builds. Put on one zero, their energies agreed within 0.13 meV per atom in nine of ten, but about one magnetic run in fifty ended in another state."}, "notes": ["The moments are spins alone, and a site's is that within a sphere whose radius is about 0.4 of its atom's shortest bond.", "A label such as Ti1 counts that element's sites, in the structure's order.", "In our tests on oxides, the gap in r²SCAN with a U missed measured ones by 0.5 eV on average, and was about as often too wide as too narrow."], "caution": "Some of these results are doubtful; see the notes after them.", "structure": {"cell": {"a": 5.813, "b": 5.876, "c": 9.517, "alpha": 89.82, "beta": 89.94, "gamma": 60.33}, "sites": [["Li", "1a", 0, 0, 0], ["Li", "1a", 0.0069, 0.9813, 0.5046], ["Li", "1a", 0.3275, 0.3349, 0.6027], ["Li", "1a", 0.6675, 0.6578, 0.1033], ["Ti", "1a", 0.1672, 0.1631, 0.2818], ["Ti", "1a", 0.6633, 0.1606, 0.2825], ["Ti", "1a", 0.8221, 0.3435, 0.7754], ["V", "1a", 0.172, 0.6501, 0.2864], ["V", "1a", 0.3412, 0.8416, 0.789], ["V", "1a", 0.3352, 0.3291, 0.0096], ["V", "1a", 0.6615, 0.6682, 0.5103], ["V", "1a", 0.8213, 0.8339, 0.7897], ["O", "1a", 0.0414, 0.4644, 0.1584], ["O", "1a", 0.1635, 0.1673, 0.896], ["O", "1a", 0.1649, 0.6799, 0.8903], ["O", "1a", 0.3309, 0.8222, 0.3956], ["O", "1a", 0.3447, 0.3033, 0.3964], ["O", "1a", 0.4843, 0.0259, 0.1621], ["O", "1a", 0.4884, 0.4636, 0.159], ["O", "1a", 0.5056, 0.9656, 0.6633], ["O", "1a", 0.5158, 0.5208, 0.6583], ["O", "1a", 0.6659, 0.6508, 0.8993], ["O", "1a", 0.6677, 0.1641, 0.8962], ["O", "1a", 0.8401, 0.8228, 0.3964], ["O", "1a", 0.8413, 0.3107, 0.3949], ["O", "1a", 0.9552, 0.523, 0.6587], ["O", "1a", 0.9987, 0.9963, 0.1843], ["O", "1a", 0.9966, 0.0087, 0.6881]], "relaxed_in": "r²SCAN+U (U = 1.4 eV on Ti and 1 eV on V)", "starting_structure": "a calculated one from the Alexandria database"}, "values": {"magnetic_order": "ferromagnetic", "kind_of_order_is_decided_in_this_method": false, "net_moment_μB_per_formula_unit": 9.0, "magnetisation_T": 0.37, "site_moments_μB": {"Ti1": 0.05, "Ti2": 0.05, "Ti3": 0.05, "V1": 1.47, "V2": 1.02, "V3": 1.54, "V4": 1.56, "V5": 1.35, "O3": -0.04, "O8": -0.05}, "list_of_orders": [{"order": "spins opposed in none of the V2–V5 pairs at 2.77 Å, all of the V1–V3 pairs at 3.11 Å, none of the V2–V4 pairs at 3.11 Å and none of the V3–V5 pairs at 3.65 Å", "energy_meV_per_magnetic_atom": -0.2}, {"order": "parallel spins", "energy_meV_per_magnetic_atom": 0}, {"order": "spins opposed in none of the V2–V5 pairs at 2.77 Å, all of the V1–V3 pairs at 3.11 Å, all of the V2–V4 pairs at 3.11 Å and none of the V3–V5 pairs at 3.65 Å", "energy_meV_per_magnetic_atom": 1.4}, {"order": "spins opposed in all of the V2–V5 pairs at 2.77 Å, none of the V1–V3 pairs at 3.11 Å, none of the V2–V4 pairs at 3.11 Å and all of the V3–V5 pairs at 3.65 Å", "energy_meV_per_magnetic_atom": 27}]}, "ground_state": {"method": "r²SCAN+U", "program": "dft", "energy_above_hull_meV_per_atom": 19}, "notes_on_the_results": {"notes": ["By their coarse meshes of k-points, the list's energies can be several meV off.", "The magnetic order is undecided, since the lowest states are too close to rank with confidence. One of them has opposed spins and no net moment, and the values are for another.", "No state is clearly lower than this one, of those found from 44 collinear starts. The list's distances and energies, per V, are from rougher runs with fewer k-points, on the structure relaxed from parallel spins. With the two compared states relaxed and with the full k-points, the best other state lies 0.4 meV per V lower. That is so slight that parallel spins are shown by convention. The gap depends on the order: in r²SCAN+U and on the same k-points, another state, with opposed spins and no net moment, has a gap that is 0.06 eV wider. In the rougher runs, an opposed order at +3.8 meV per V has a gap in r²SCAN+U that is 0.28 eV wider than parallel spins'. The list leaves out further states, from +1.6 up.", "The electrons with a U may settle in several states, and this is the lowest that a search found in this cell."]}}